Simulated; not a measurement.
{"step": "CHCC* → CH* + C2*", "face": "Mo(321)", "about": "Part of a network of reactions for the thermal atomic layer deposition of Mo on itself. The slab was cut from the crystal at rev-vdW-DF2's lattice (a = 3.149 Å), and is 8.2 Å thick, with its lowest 45% of atoms held. It has narrow (110) terraces, between close-packed steps. In rev-vdW-DF2's tests of this slab with Cl, CO and an adatom, a finer k-mesh than the energies' moved an energy of adsorption by up to 0.02 eV (0.9%), a wider cell (where the site was the same) by 0.010 eV (0.5%), and more held layers by 0.007 eV (0.4%), where the percentages are of those energies' mean size.", "method": "Plane-wave PAW DFT in our DFT code. rev-vdW-DF2 made the structures and vibrations, from starts that learned potentials proposed, and r²SCAN+rVV10, optB88-vdW and RPBE are single points on those structures. optB88-vdW is close kin to rev-vdW-DF2, so their agreement shows little, and RPBE has no dispersion, so it binds large fragments too weakly. A star marks what is adsorbed. Each fragment is alone in its cell on a clean face, where a film that grows is crowded and rough. Energies are electronic, with no zero-point energy unless they say so. The slab is Mo66, with its lowest 30 atoms held, in a cell of 1.11 nm² by 22.5 Å, with a dipole correction. Its k-mesh is 2×2 shifted for structures and 3×3 for energies, which are extrapolated from a Gaussian smearing of 0.2 eV. Each energy had a search for lower electronic states. rev-vdW-DF2's also tested for a magnet, and the other methods have spin only where it found one. Wavenumbers are with the slab held still, so by the reduced mass the stretch of a bond to one of its atoms is too low, by up to about half where that atom is much the lighter. Reactants and products are each at their lowest found, and apart, from runs that aren't among those timed here. Atoms count as bonded within 1.22 times the sum of their covalent radii plus 0.1 Å, and hollows of different stacking aren't told apart.", "search": "The learned potential PET-MAD began 18 scans and 40 guesses with the bonds half made, and refined the lowest, which it also tried at 24 other places. Another learned potential climbed from 32 copies of the lowest tops. DFT tried 1 of the lowest paths, and a lower one may exist. Moves between sites and conformers are taken to be faster than the step. One calculator jumped between all these structures, which is the likely cause of any warning on its trajectory's energy.", "known_errors": ["Against 15 barriers of small molecules on Ru, Rh, Ir and NiAl, derived from measurements (three are those of functionals that match molecular beams, one of them RPBE), the mean absolute error was 0.41 eV (46% of the mean size) in rev-vdW-DF2, 0.50 (55%) in r²SCAN+rVV10, 0.35 (39%) in optB88-vdW and 0.16 (18%) in RPBE. On average rev-vdW-DF2 put the 7 from the gas 0.56 eV (77%) too low, the 5 splittings on the surface 0.29 eV (31%) too low and the 3 recombinations 0.28 eV (22%) too high. In rev-vdW-DF2, 29 differences between them of over 0.2 eV (0.87 on average) were 58% off, and 86% had the right sign. So rev-vdW-DF2 missed our pass mark (0.2 eV and 25%, with differences under 50% off and 85% right in sign). RPBE met it. Trends between faces are barely tested. No measured case had a halogen, a precursor or a large ligand, or was on Mo or a silicide.", "A random 162 steps were searched again on PET-MAD alone, about three times as hard and from another seed. In rev-vdW-DF2 its top was over 0.1 eV lower (about 14% of a typical barrier) in 24, and that much higher in 11. Only 10 of the lower ones were converged saddles that lead to the products, and those were at most 0.5 eV lower.", "As a test of the program alone, VASP made r²SCAN+rVV10 single points on the same structures for 1099 steps of smaller fragments without spin. Its barriers differed from our DFT code's by a mean 0.004 eV (0.6% of their mean size), and by at most 0.03."], "outcome": "The top is a saddle that was converged on DFT's forces, with a negative curvature along its mode. DFT relaxations from its two sides gave the structures before and after it. Those could stop at 0.05 eV/Å, so either may be a shelf and no true minimum.", "top_above_the_reactants_eV": {"rev-vdW-DF2": 0.76, "r²SCAN+rVV10": 0.8, "optB88-vdW": 0.9, "RPBE": 0.95, "range": "0.19 eV, 22% of their mean size (0.14 eV without RPBE)"}, "reaction_energy_eV": {"rev-vdW-DF2": -0.21, "r²SCAN+rVV10": -0.28, "optB88-vdW": -0.16, "RPBE": -0.09, "range": "0.19 eV, 103% of their mean size (0.12 eV without RPBE)", "signs": "agree"}, "rates": {"about": "By transition-state theory, at kT/h over the highest in free energy of the top and the two sides, with no tunnelling, diffusion or count of equivalent paths. Where two fragments meet, a constant is per site, and is to be multiplied by both coverages. The adsorbate's atoms vibrate harmonically on a rigid slab, with imaginary modes and those under 50 cm⁻¹ raised to that, which understates the entropy of what is loosely bound.", "°C": [200, 300, 400], "forward": {"rev-vdW-DF2_zero_point_change_to_the_top_eV": -0.08, "rev-vdW-DF2_prefactor_over_the_top_at_300_°C_per_s": "5.3e+12", "log10_rate_constant_per_s": {"rev-vdW-DF2": [5.5, 6.8, 7.7], "r²SCAN+rVV10": [5.0, 6.4, 7.4], "optB88-vdW": [4.0, 5.5, 6.6], "RPBE": [3.4, 5.0, 6.2], "range": [2.1, 1.8, 1.5], "range_without_RPBE": [1.5, 1.3, 1.1]}}, "backward": {"rev-vdW-DF2_zero_point_change_to_the_top_eV": 0.0, "rev-vdW-DF2_prefactor_over_the_top_at_300_°C_per_s": "2.9e+12", "log10_rate_constant_per_s": {"rev-vdW-DF2": [2.1, 3.9, 5.2], "r²SCAN+rVV10": [0.9, 2.9, 4.3], "optB88-vdW": [1.2, 3.1, 4.5], "RPBE": [1.3, 3.2, 4.6], "range": [1.2, 1.0, 0.9], "range_without_RPBE": [1.2, 1.0, 0.9]}}}, "in_rev-vdW-DF2": {"apart": {"CHCC*": "C to 3 Mo (×2); C to 2 Mo", "CH*": "C to 4 Mo", "C2*": "C to 4 Mo; C to 3 Mo"}, "along_the_path": {"before": {"eV_against_the_top_on_the_structures_mesh": -0.23, "parting_C2–C3_Å": 1.49, "bonded": "C to 4 Mo (×2); C to 3 Mo"}, "top": {"eV_against_the_top_on_the_structures_mesh": 0.0, "parting_C2–C3_Å": 1.89, "bonded": "C to 4 Mo (×2); C to 3 Mo"}, "after": {"eV_against_the_top_on_the_structures_mesh": -0.7, "parting_C2–C3_Å": 3.27, "bonded": "C to 4 Mo; C to 3 Mo (×2)"}}, "at_the_top": {"bonds_to_the_slab_Å": {"C1–Mo(s)": [2.15, 2.23, 2.24, 2.34], "C2–Mo(s)": [2.13, 2.15, 2.21], "C3–Mo(s)": [2.19, 2.2, 2.26, 2.26]}, "own_bonds_Å": {"C1–C2": 1.4, "C2–C3": 1.89, "C3–H4": 1.12}, "bader_charge_e": -2.2, "bader_charges_e": {"C1": -0.76, "C2": -0.66, "C3": -0.84, "H4": 0.06}, "work_function_eV": {"clean": 4.45, "with_it": 4.5}, "d_band_centre_of_the_bonded_atoms_when_clean_eV": -0.2, "largest_move_of_a_slab_atom_Å": 0.24, "wavenumbers_cm-1": "350i 340 363 406 434 439 497 532 583 870 1187 2792", "structure_Å": "C1 0.00 0.00 0.21; C2 -1.33 0.10 0.61; C3 -1.98 1.83 0.20; H4 -1.55 2.30 1.12; Mo(s) -1.23 0.69 -1.52; Mo(s) 0.79 -1.25 -1.46; Mo(s) 1.57 1.19 -0.64; Mo(s) -1.27 -1.95 -0.02; Mo(s) -3.40 0.08 0.10; Mo(s) -3.31 2.56 -1.38; Mo(s) -0.39 3.17 -0.71"}}, "run_times": ["a search for a fragment's poses with the learned potential PET-MAD (70 atoms): 296 s on 16 vCPUs (AMD EPYC).", "a search for a step's saddles with the learned potential PET-MAD (70 atoms): 197 s on 16 vCPUs (AMD EPYC).", "rev-vdW-DF2 search for a saddle and its ends in our DFT code, with the learned potential PET-MAD choosing the steps (70 atoms): 369 s on 16 vCPUs (AMD EPYC).", "rev-vdW-DF2 relaxation of a slab in our DFT code (66 atoms): 29 s on 16 vCPUs (AMD EPYC).", "rev-vdW-DF2 single point on a slab in our DFT code, with a search for lower electronic states, 3 runs (66 to 70 atoms): 15 to 570 s each on 16 vCPUs (AMD EPYC, Intel Xeon).", "r²SCAN+rVV10 single point on a slab in our DFT code, with a search for lower electronic states, 2 runs (66 to 70 atoms): 109 to 490 s each on 16 vCPUs (AMD EPYC, Intel Xeon).", "optB88-vdW single point on a slab in our DFT code, with a search for lower electronic states, 2 runs (66 to 70 atoms): 31 to 98 s each on 16 vCPUs (AMD EPYC, Intel Xeon).", "RPBE single point on a slab in our DFT code, with a search for lower electronic states, 2 runs (66 to 70 atoms): 29 to 55 s each on 16 vCPUs (AMD EPYC).", "searches for saddles and their ends with a learned potential, and not DFT (70 atoms): 17 s on one shared H100.", "rev-vdW-DF2 force constants of an adsorbate by finite differences in our DFT code (70 atoms): 322 s on 16 vCPUs (AMD EPYC)."]}